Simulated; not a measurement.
{"property": "adsorption energy", "adsorbate": "NH", "adsorbate_name": "imidogen", "adsorbate_formula": "HN", "surface": "bare Cu(111)", "series": ["Adsorption of NHx on bare Cu(111), changing the number of H", "Adsorption of NH on the close-packed faces of bare metals, changing the metal", "Adsorption of NH on the metals, nitrides and oxides that meet in selective deposition, changing the surface"], "definition": "The energy of the slab with one adsorbate, less those of the relaxed clean slab and the free adsorbate, so that a negative one means binding. It has no zero-point, thermal or spin–orbit term.", "method": "Plane-wave PAW DFT, with a dipole correction and Gaussian smearing of 0.2 eV, extrapolated to none. r²SCAN+rVV10 relaxed the slabs at a cutoff of 570 eV with a shifted 2×2 mesh, and their energies are single points with a shifted 4×4 mesh. rev-vdW-DF2, vdW-DF2 and RPBE each relaxed the lowest structure and its references again, with no search of its own (so a looser form may be lower in it) and with the slab scaled to its own lattice, at 510 eV (570 for vdW-DF2). The free adsorbate is in a box, at Γ with 0.01 eV of smearing. The DFT code's cutoffs are the middle of a smooth edge, and its single points have its search for lower electronic states. The slab's runs have no spin, and that with the adsorbate was tested for a magnetic state.", "slab": "The slab was cut from the bulk crystal, with 4 atomic layers. The lowest 2 are held at the bulk's places. Its cell has 64 Cu, and one adsorbate on one side, which is 1.14 per nm².", "search": "The learned potential PET-MAD with D3 and another learned potential proposed poses from 208 starts and 24 further moves. DFT took a few steps in 7 trials, and went on to relax 3. The search was for the whole molecule, and didn't look for its reactions, whose products may lie much lower. Starts were put in contact, so a barrier may lie between the gas and a structure here.", "known_errors": "Against 21 measured energies of atoms, CH₃, CO and NO on late transition metals, most at a higher coverage than ours, r²SCAN+rVV10 failed our check. It missed them by 0.55 eV on average (23% of their mean), always binding too strongly, and changes between like cases by 0.14 eV (38%). The other methods' errors in the energies were 20% in rev-vdW-DF2, 8% in vdW-DF2 and 8% in RPBE. For CO and NO alone r²SCAN+rVV10's error was 51%, and it put CO on another site on 4 of 5 metals where it is measured on top. Against the RPA on its own structures, on Cu, Ru, Mo and TiN, r²SCAN+rVV10 bound molecules more strongly by 0.42 eV on average (44%, in 38 cases), and atoms and radicals by 0.45 eV (12%, in 17). rev-vdW-DF2 did so by 21% and 13%. In 70 random cases, two searches that were at least as thorough as this one differed by over 0.05 eV in five (by up to 1.2 eV, or about 50%), and in a sixth only one of them found a minimum with the molecule whole. So a lower structure is missed in a few per cent or more. In 25 cases, 1.3 to 2 times the area moved the energy by 0.02 eV on average (1%), and 0.19 at most. On ten metallic faces two more held layers moved CO's and O's energies by 0.06 eV on average (2%), and by 0.13 at most.", "adsorption_energy_eV": {"r²SCAN+rVV10": -3.84, "rev-vdW-DF2": -3.9, "vdW-DF2": -3.38, "RPBE": -3.31}, "agreement": "The 4 functionals agree on the sign. They span 0.59 eV, or 15% of r²SCAN+rVV10's value.", "in_r²SCAN+rVV10": {"geometry": {"about": "A bond here is a distance within 0.4 Å of the sum of two covalent radii, or 0.3 Å with H.", "binding": "Its N is bonded to 3 Cu of the surface, in a hollow with no atom of the next layer beneath it.", "bonds_to_the_surface": {"adsorbate N to surface Cu": {"ang": [1.88, 1.88, 1.88], "bond_index_ICOBI": [0.35, 0.35, 0.35]}}, "height_of_its_lowest_N_over_the_outermost_Cu_ang": 1.17, "its_most_changed_bonds_free_and_adsorbed_ang": {"N–H": [[1.04, 1.015]]}, "largest_move_in_the_slab_but_for_H_ang": {"Cu": 0.13}, "shortest_distance_to_its_periodic_images_ang": 10.07}, "parts_of_the_energy_eV": {"straining_the_slab": 0.15, "straining_the_adsorbate": 0.02, "joining_the_two_in_those_shapes": -4.01}, "rVV10's_term_within_the_whole_eV": -0.13, "bader_charges_e": {"net_on_the_adsorbate's_atoms": -0.79, "at_its_closest_bonds_before_and_after": {"adsorbate N": [-0.32, -1.19], "surface Cu": [-0.03, 0.23]}}, "dipole_of_the_free_adsorbate_debye": 1.52, "work_function_clean_and_covered_eV": [4.93, 4.68], "d_band_centre_of_the_clean_site_from_the_fermi_level_eV": {"Cu": -2.6}, "moments_muB": {"free_adsorbate": 2.0, "clean_slab": 0.0, "slab_with_the_adsorbate": 0.0, "of_which_on_the_adsorbate_by_hirshfeld": 0.0}, "vibrations": {"about": "Harmonic and unscaled. The slab is fixed but for atoms bonded to the adsorbate (unless 6.5 or more times as heavy as their partner), so some modes are partly the slab's. The zero-point change is with all of it fixed. The adsorbed list has only modes with over 12% of their kinetic energy on the adsorbate. Modes against the surface are rough, and those under 100 cm⁻¹ aren't listed.", "free_per_cm": [3262], "adsorbed_per_cm": [3507, 660, 638, 559, 454, 449, 139, 135], "change_of_zero_point_energy_on_adsorption_eV": 0.18}, "other_relaxed_structures": [{"binding": "Its N is bonded to 3 Cu of the surface, in a hollow with an atom of the next layer beneath it.", "closest_bonds": ["adsorbate N to surface Cu, 1.89 Å", "adsorbate N to surface Cu, 1.89 Å"], "energy_from_the_same_zero_eV": -3.73}], "structure": {"about": "In Å, from the slab's nearest atom, with z along the outward normal.", "cell_ang": [[10.07, 0.0, 0.0], [-5.035, 8.721, 0.0], [0.0, 0.0, 23.0]], "adsorbate": ["N 1.34 -0.77 1.08", "H 1.34 -0.77 2.09"], "nearest_atoms_of_the_slab": ["Cu 0.00 0.00 0.00", "Cu 1.32 -2.31 -0.02", "Cu 2.66 0.01 -0.02", "Cu 3.87 -2.23 -0.12", "Cu -1.22 -2.24 -0.12", "Cu 1.33 2.18 -0.12", "Cu 0.08 -1.49 -2.12", "Cu 1.34 0.67 -2.12", "Cu 2.59 -1.49 -2.13", "Cu 2.59 -4.42 -0.12"]}}, "as_the_other_functionals_relaxed_it": {"rev-vdW-DF2": {"lattice_longer_by_percent": 1.3, "bond_from_its_N_to_Cu_ang": 1.9}, "vdW-DF2": {"lattice_longer_by_percent": 5.4, "bond_from_its_N_to_Cu_ang": 1.94}, "RPBE": {"lattice_longer_by_percent": 3.2, "bond_from_its_N_to_Cu_ang": 1.92}}, "orbital_levels_from_the_vacuum_eV": {"about": "An empty level within 1.2 eV of the vacuum is left out.", "r²SCAN+rVV10": {"free_adsorbate": {"highest_filled": -8.48, "lowest_empty": -3.37}}}, "runs_below": "They are those on the slab with its adsorbate, and any that ran out of memory. The references' had like inputs, and are left out with their warnings. The first steps were stopped after six on purpose, which the DFT code can call a failure.", "run_times": ["relaxations with a learned potential, and not DFT (66 atoms): 10 s on one shared H100.", "search for poses with the learned potential PET-MAD-S 1.6.0 and D3 (66 atoms): 573 s on 16 vCPUs (AMD EPYC).", "r²SCAN+rVV10 first steps from several poses in the DFT code, 2 runs (66 atoms): 330 to 461 s each on 8 vCPUs (AMD EPYC).", "r²SCAN+rVV10 relaxation (66 atoms): 102 s on 8 vCPUs (AMD EPYC).", "r²SCAN+rVV10 forces at displaced structures, for vibrations, in the DFT code (66 atoms): 1,428 s on 8 vCPUs (AMD EPYC).", "r²SCAN+rVV10 single point (66 atoms): 831 s on 16 vCPUs (AMD EPYC).", "r²SCAN+rVV10 single point (66 atoms): 480 s on 8 vCPUs (AMD EPYC).", "rev-vdW-DF2 relaxation (66 atoms): 102 s on 8 vCPUs (AMD EPYC).", "rev-vdW-DF2 single point (66 atoms): 97 s on 8 vCPUs (AMD EPYC).", "vdW-DF2 relaxation (66 atoms): 137 s on 8 vCPUs (AMD EPYC).", "vdW-DF2 single point (66 atoms): 113 s on 16 vCPUs (Intel Xeon).", "RPBE relaxation (66 atoms): 74 s on 8 vCPUs (Intel Xeon).", "RPBE single point (66 atoms): 70 s on 16 vCPUs (AMD EPYC)."]}